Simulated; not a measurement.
{"material": "amorphous SiO₂/largely crystalline HfO₂ with an oxide layer of 50% Dy and 50% Ga", "family": "dipole layers between amorphous silica and largely crystalline hafnia", "design": {"dopant": "Ga", "codopant": "Dy", "share": 50}, "added_cations_1e14_per_cm2": {"Dy": 3.63, "Ga": 3.63}, "method": "Learned potentials made this structure. NEP89 quenched the two films, and PET-MAD relaxed them, and then, with every mass set to 25 u, melted the middle of the stack at 5000 K, held it at 3200 K for 4.5 ps, cooled it to 1400 K in 9 ps and then to 100 K, and relaxed it. r²SCAN in our DFT code at 500 eV (PAW, Γ point, dipole correction) then relaxed it for up to 12 steps, towards 0.12 eV/Å. Atoms tagged 0 stayed where the potentials put them, and those tagged 2 moved as one body. The undoped stacks' and crystalline oxides' values were calculated beforehand in our DFT code, with the same PAW files. A threshold shift is the vacuum step of a blank, which is the same stack with a layer of HfO₂, less this stack's. The learned potential is poor for open 4f shells, so it melted Y in place of Dy, and only the DFT relaxation tells the two apart. There Dy is trivalent, with its 4f electrons held in the core, so their levels are left out of the gap.", "check_against_measurements": "This method missed its check: for six elements, differences between mean shifts were 0.32 V off, where 0.25 was allowed and predicting no change gives 0.44. That supports a large change's direction, and not its size. The other quantities are unchecked. Measured with Dy alone, in other stacks: about −0.25 V from a 1 nm cap, of which an unknown share reached the interface (Van Elshocht et al., Journal of Vacuum Science and Technology B 27, 209, 2009). No measured shift was compared for Ga.", "limits": "There is no silicon channel, gate metal or fixed charge, and the layer was put at the interface by hand. The potentials have no explicit long-range electrostatics. PET-MAD's energies favour large dipoles more than r²SCAN's do, so it probably exaggerates differences between layers. The slab's free faces can set its gap. The melt's height is fixed by an assumed volume for each oxide, which the added thickness mostly repeats.", "note": "This is one small glass. Its step scatters from glass to glass by 0.6 to 1.2 V, depending on the layer, so only the mean of many is a prediction. A state's shares are as our DFT code divides it among the atoms, and another division would give other shares.", "caution": "Some of these results are doubtful; see the notes after them.", "zero_of_the_shifts": "The blank only adds HfO₂ to HfO₂, which should shift nothing, yet its vacuum step lies 0.26 ± 0.05 V from that of the stack with no layer, for an unknown cause. So the zero of these shifts is unsure by about that much, and those from the blank were mostly more negative than the measured ones. This layer's mean shift is negative from the blank and positive from the stack with no layer, so the calculation doesn't show which way it moves a threshold.", "threshold_shift_of_all_cells_V": {"mean": -0.204, "standard_error": 0.069, "cells": 127, "mean_from_the_stack_with_no_layer": 0.061}, "r2SCAN": {"vacuum_step_hafnia_less_silica_eV": -1.575, "slab_gap_eV": 3.84, "highest_filled_state_shares": {"Si": 0.01, "O": 0.95, "Hf": 0.02, "Ga": 0.02, "Dy": 0.0}, "lowest_empty_state_shares": {"Si": 0.0, "O": 0.42, "Hf": 0.52, "Ga": 0.06, "Dy": 0.0}, "threshold_shift_V": 0.049, "largest_force_left_eV_per_angstrom": 8.179, "dopants": {"Dy": {"effective_coordination_number": 5.59, "oxygen_bond_angstrom": 2.276, "share_of_its_oxygens_on_Si": 0.53, "share_of_its_oxygens_on_Hf": 0.68}, "Ga": {"effective_coordination_number": 3.93, "oxygen_bond_angstrom": 1.857, "share_of_its_oxygens_on_Si": 0.33, "share_of_its_oxygens_on_Hf": 0.67}}, "Si_O_Si_bridges": 42, "oxygens_on_one_Si": 13, "O_O_bonds": 0}, "structure_from_the_learned_potentials": {"cell_angstrom": [10.5, 10.5, 29.0], "elements": "Si Si O O Si O Si O Si Si O O O O O O Si O O Si O O Si O O O O O Si O O O O Si O O Si Si O O Si O Si Si O O Si Si O O O O O O Si O O O O O O O Si O O Si O Si Si O O Si O O O Hf Hf O Hf Hf O Hf Hf O O O O O O Hf O O O O O O O O O Hf Hf O O O Hf Hf O O O Hf O O O O Hf O Hf O O Hf Hf O Hf Hf Hf Hf O O O O O Hf O Hf O O O O O Hf O O O Hf O Ga Ga O O Dy O O O Dy O Dy Ga Dy O O Ga O O O", "tags": "10101111000111100010000110110000000110011110001110101001110001100001000111221222111212212211122122212112111212222121112212112121112222112121112211111111111111111111", "positions_angstrom": [[1.65, 5.759, 13.21], [3.743, 7.962, 6.31], [9.875, 8.463, 13.537], [6.683, 7.696, 8.205], [9.607, 7.37, 12.348], [1.32, 7.822, 9.667], [7.356, 10.421, 12.054], [2.712, 5.612, 9.326], [7.82, 4.75, 7.363], [2.595, 2.684, 7.639], [5.491, 1.182, 6.476], [2.932, 2.543, 12.214], [5.206, 7.05, 12.798], [6.899, 0.741, 13.368], [6.372, 10.372, 10.751], [7.615, 5.301, 8.881], [2.109, 6.927, 8.619], [10.08, 1.79, 8.476], [6.391, 6.922, 10.599], [6.416, 6.373, 9.089], [4.412, 10.348, 8.438], [3.906, 3.559, 7.958], [4.159, 0.345, 6.902], [8.954, 0.296, 11.795], [7.196, 8.855, 12.605], [9.396, 4.462, 7.199], [4.722, 3.982, 13.388], [3.94, 0.673, 10.806], [6.806, 7.455, 6.593], [1.114, 6.364, 7.487], [6.284, 1.548, 8.973], [2.072, 2.208, 9.075], [2.573, 7.153, 5.458], [4.028, 4.717, 9.079], [5.128, 5.672, 8.426], [0.276, 6.25, 12.468], [10.441, 8.671, 9.575], [6.64, 1.864, 7.407], [7.368, 5.939, 6.337], [0.24, 2.052, 10.876], [10.35, 0.477, 16.318], [2.646, 5.131, 12.115], [10.301, 1.222, 12.178], [9.496, 8.738, 6.665], [3.752, 9.564, 6.01], [1.523, 3.654, 6.966], [3.023, 0.952, 12.164], [0.705, 1.373, 9.506], [4.419, 4.093, 10.564], [0.493, 5.216, 5.27], [8.126, 6.633, 12.547], [6.892, 3.44, 7.13], [1.376, 0.259, 18.277], [9.544, 8.254, 8.226], [1.056, 6.641, 5.895], [9.628, 8.161, 10.892], [0.528, 10.224, 9.59], [1.339, 0.378, 12.364], [3.296, 7.754, 7.874], [2.926, 1.389, 6.749], [8.011, 1.134, 7.01], [9.947, 2.182, 13.38], [3.752, 3.957, 12.082], [10.473, 7.84, 5.713], [5.292, 7.533, 5.977], [9.605, 1.288, 6.982], [10.063, 10.273, 6.6], [5.224, 0.504, 9.746], [0.107, 3.94, 6.262], [7.954, 8.522, 6.123], [10.096, 2.412, 5.873], [6.647, 7.3, 12.152], [3.532, 2.388, 15.665], [0.475, 5.125, 16.956], [1.987, 4.044, 21.913], [8.707, 0.543, 23.295], [4.827, 3.808, 15.408], [4.706, 7.549, 21.72], [3.46, 0.545, 23.305], [6.121, 2.295, 22.194], [5.972, 5.702, 19.974], [2.531, 9.114, 17.457], [8.047, 8.822, 14.818], [9.958, 4.048, 21.709], [0.377, 2.33, 19.994], [9.957, 0.546, 21.713], [4.756, 2.299, 23.671], [5.93, 9.189, 20.074], [4.706, 0.549, 21.717], [0.874, 5.795, 22.195], [3.315, 5.872, 19.88], [5.981, 7.859, 17.947], [8.786, 7.432, 15.951], [9.955, 7.547, 21.71], [1.986, 7.547, 21.915], [3.46, 9.171, 19.378], [10.004, 2.298, 23.669], [7.564, 9.296, 23.719], [7.564, 5.791, 23.724], [7.212, 9.55, 18.19], [6.121, 9.295, 22.197], [3.872, 0.232, 17.38], [3.519, 8.838, 15.441], [2.314, 2.296, 23.73], [9.978, 7.685, 19.597], [10.304, 0.391, 19.488], [3.399, 1.958, 19.621], [2.315, 9.296, 23.729], [0.713, 9.277, 20.206], [3.459, 7.546, 23.306], [7.236, 0.545, 21.903], [4.706, 4.053, 21.719], [1.986, 0.546, 21.916], [1.061, 9.882, 15.999], [0.874, 2.295, 22.198], [5.965, 2.801, 20.028], [6.746, 4.253, 18.832], [2.322, 3.984, 18.443], [10.006, 9.292, 23.669], [8.71, 7.542, 23.296], [8.977, 5.684, 16.885], [7.563, 2.293, 23.718], [4.62, 0.367, 19.505], [4.634, 7.482, 19.512], [0.873, 9.295, 22.198], [1.91, 5.94, 18.31], [7.236, 4.045, 21.904], [6.951, 5.243, 16.926], [9.007, 4.043, 15.492], [8.745, 3.98, 18.63], [7.233, 7.543, 21.911], [3.459, 4.045, 23.306], [10.005, 5.793, 23.666], [8.709, 4.043, 23.294], [0.876, 7.752, 18.111], [8.782, 9.353, 19.477], [4.756, 5.796, 23.681], [4.941, 3.943, 17.897], [2.313, 5.796, 23.726], [3.986, 3.883, 19.704], [8.661, 6.652, 18.614], [0.506, 5.7, 19.947], [4.758, 9.298, 23.675], [6.119, 5.793, 22.202], [6.263, 7.794, 14.998], [5.962, 6.748, 16.486], [10.125, 3.998, 19.793], [9.286, 0.146, 15.114], [1.435, 4.652, 14.36], [8.193, 2.072, 14.669], [6.198, 2.418, 15.484], [9.365, 0.44, 17.631], [6.274, 0.681, 18.48], [2.426, 2.024, 17.535], [3.384, 7.224, 17.753], [4.935, 0.455, 15.379], [0.32, 3.823, 15.49], [1.712, 9.227, 14.024], [3.572, 0.133, 13.445], [2.408, 7.124, 13.774], [4.31, 7.337, 14.402], [4.544, 5.888, 15.602], [6.994, 9.944, 16.178], [0.5, 2.022, 16.182]]}, "structure_after_r2SCAN": {"cell_angstrom": [10.5, 10.5, 29.0], "elements": "Si Si O O Si O Si O Si Si O O O O O O Si O O Si O O Si O O O O O Si O O O O Si O O Si Si O O Si O Si Si O O Si Si O O O O O O Si O O O O O O O Si O O Si O Si Si O O Si O O O Hf Hf O Hf Hf O Hf Hf O O O O O O Hf O O O O O O O O O Hf Hf O O O Hf Hf O O O Hf O O O O Hf O Hf O O Hf Hf O Hf Hf Hf Hf O O O O O Hf O Hf O O O O O Hf O O O Hf O Ga Ga O O Dy O O O Dy O Dy Ga Dy O O Ga O O O", "tags": "10101111000111100010000110110000000110011110001110101001110001100001000111221222111212212211122122212112111212222121112212112121112222112121112211111111111111111111", "positions_angstrom": [[1.543, 5.576, 12.93], [3.743, 7.962, 6.31], [10.039, 8.2, 13.29], [6.683, 7.696, 8.205], [9.603, 7.178, 12.099], [1.35, 7.867, 9.655], [7.396, 10.399, 11.916], [2.71, 5.609, 9.325], [7.82, 4.75, 7.363], [2.595, 2.684, 7.639], [5.491, 1.182, 6.476], [2.913, 2.514, 12.153], [5.05, 7.23, 12.64], [6.937, 0.858, 13.096], [6.431, 10.248, 10.611], [7.615, 5.301, 8.881], [2.109, 6.927, 8.619], [10.08, 1.79, 8.476], [6.367, 6.898, 10.607], [6.416, 6.373, 9.089], [4.412, 10.348, 8.438], [3.906, 3.559, 7.958], [4.159, 0.345, 6.902], [9.031, 0.2, 11.692], [7.262, 8.851, 12.518], [9.396, 4.462, 7.199], [4.787, 3.904, 13.275], [4.017, 0.673, 10.782], [6.806, 7.455, 6.593], [1.114, 6.364, 7.487], [6.284, 1.548, 8.973], [2.072, 2.208, 9.075], [2.573, 7.153, 5.458], [4.028, 4.717, 9.079], [5.128, 5.672, 8.426], [0.217, 6.0, 12.074], [10.454, 8.687, 9.53], [6.64, 1.864, 7.407], [7.368, 5.939, 6.337], [0.214, 2.103, 10.854], [10.44, 0.138, 16.273], [2.706, 5.052, 11.971], [10.324, 1.143, 12.082], [9.496, 8.738, 6.665], [3.752, 9.564, 6.01], [1.523, 3.654, 6.966], [3.052, 0.933, 12.087], [0.704, 1.393, 9.502], [4.482, 4.027, 10.501], [0.493, 5.216, 5.27], [8.116, 6.576, 12.435], [6.892, 3.44, 7.13], [0.801, 0.115, 17.52], [9.544, 8.254, 8.226], [1.056, 6.641, 5.895], [9.576, 8.097, 10.753], [0.52, 10.241, 9.585], [1.362, 0.344, 12.203], [3.296, 7.754, 7.874], [2.926, 1.389, 6.749], [8.011, 1.134, 7.01], [9.946, 2.027, 13.355], [3.811, 3.879, 12.003], [10.473, 7.84, 5.713], [5.292, 7.533, 5.977], [9.605, 1.288, 6.982], [10.063, 10.273, 6.6], [5.267, 0.47, 9.714], [0.107, 3.94, 6.262], [7.954, 8.522, 6.123], [10.096, 2.412, 5.873], [6.598, 7.311, 12.177], [3.475, 2.362, 15.491], [0.497, 4.933, 16.679], [1.946, 3.919, 21.462], [8.665, 0.418, 22.844], [4.876, 3.679, 15.318], [4.664, 7.424, 21.269], [3.419, 0.42, 22.854], [6.08, 2.169, 21.743], [5.954, 5.653, 19.592], [2.408, 8.837, 17.053], [8.32, 8.509, 14.565], [9.916, 3.922, 21.258], [0.342, 2.13, 19.545], [9.915, 0.421, 21.262], [4.715, 2.173, 23.22], [5.846, 9.1, 19.614], [4.664, 0.424, 21.266], [0.832, 5.67, 21.744], [3.317, 5.73, 19.486], [5.976, 7.717, 17.484], [9.016, 7.238, 15.857], [9.914, 7.421, 21.259], [1.945, 7.422, 21.464], [3.314, 8.988, 18.993], [9.963, 2.172, 23.218], [7.523, 9.171, 23.268], [7.522, 5.666, 23.273], [7.118, 9.48, 17.683], [6.08, 9.17, 21.746], [3.517, 0.086, 17.048], [3.516, 8.637, 15.147], [2.272, 2.17, 23.279], [9.837, 7.462, 19.159], [9.995, 0.22, 19.139], [3.334, 1.806, 19.222], [2.273, 9.171, 23.278], [0.575, 9.202, 19.732], [3.417, 7.42, 22.855], [7.194, 0.42, 21.452], [4.665, 3.927, 21.268], [1.944, 0.42, 21.465], [1.016, 9.448, 15.618], [0.832, 2.17, 21.747], [5.983, 2.699, 19.584], [6.825, 4.237, 18.469], [2.274, 3.822, 18.178], [9.964, 9.166, 23.218], [8.668, 7.416, 22.845], [9.078, 5.337, 16.5], [7.521, 2.168, 23.267], [4.455, 0.167, 19.071], [4.597, 7.318, 19.069], [0.831, 9.169, 21.747], [1.85, 5.756, 17.924], [7.195, 3.92, 21.453], [6.965, 4.996, 16.505], [8.949, 3.746, 15.163], [8.751, 3.616, 18.187], [7.191, 7.418, 21.46], [3.417, 3.92, 22.854], [9.963, 5.667, 23.215], [8.668, 3.917, 22.843], [0.816, 7.58, 17.789], [8.607, 9.088, 19.071], [4.714, 5.671, 23.23], [4.953, 3.937, 17.545], [2.271, 5.671, 23.274], [3.991, 3.735, 19.29], [8.589, 6.163, 18.366], [0.482, 5.541, 19.567], [4.716, 9.172, 23.224], [6.077, 5.668, 21.751], [6.7, 7.347, 14.552], [6.084, 6.566, 16.047], [10.139, 3.831, 19.33], [9.42, -0.21, 14.937], [1.258, 4.478, 14.056], [8.099, 1.607, 14.825], [6.125, 2.185, 15.399], [8.984, 0.317, 17.282], [5.956, 0.511, 17.805], [2.202, 1.923, 17.211], [3.323, 7.048, 17.344], [4.837, 0.338, 15.251], [0.128, 3.214, 14.647], [1.71, 9.078, 13.688], [3.554, 0.094, 13.359], [2.218, 6.929, 13.59], [4.04, 7.1, 14.153], [4.533, 5.78, 15.331], [6.946, 9.744, 15.659], [0.414, 1.738, 15.825]]}, "notes_on_the_results": {"known_limit": "Where our DFT code holds a lanthanide's 4f shell in the core, it uses pslibrary's PAW files with an added f projector. That projector was set by agreement with VASP, so a repeat in VASP isn't wholly independent. "}, "run_times": ["melt and quench of 2 cells with the learned potential PET-MAD, 64 runs (164 atoms): 2,379 to 7,115 s each on 4 vCPUs (AMD EPYC, Intel Xeon).", "r²SCAN relaxation in our DFT code, 128 runs (164 atoms): 133 to 1,207 s each on 16 vCPUs (AMD EPYC, Intel Xeon).", "HSE06 single point in our DFT code, 4 runs (164 atoms): 446 to 975 s each on 16 vCPUs (AMD EPYC, Intel Xeon)."]}